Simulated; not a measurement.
{"formula": "Cs2NaSbF6", "space_group": "R-3m", "property": "Mössbauer parameters", "of": {"nucleus": "121Sb"}, "method": {"name": "r²SCAN", "program": "dft", "known_error": "In our tests its isomer shifts missed 16 measured ones by 0.5 mm/s on average, and its quadrupole couplings missed 83 measured ones of various elements, three of them Sb's, by 10% in the median."}, "notes": ["The parameters are for atoms at rest. Velocities are for the γ ray of 37.13 keV. The coupling is eQVzz, for the ground level's tabulated quadrupole moment Q of −543 mb (Stone, IAEA, INDC(NDS)-0833, 2021). A site's number counts its element's sites in the structure's order.", "The isomer shift is against InSb, from the density at the nucleus by a straight line that is fitted to the measured shifts of 16 sites. In our tests that line put InSb itself at +0.47 mm/s, and not at zero. How well it ranks similar crystals hasn't been tested.", "Spin–orbit coupling is left out, which can move the gradients at and beside Sb. In our tests it moved some heavy elements' by next to nothing, and Bi's in Bi₂Se₃ by over half.", "The remaining notes are on the crystal's structure and ground state.", "The gap of a halide in r²SCAN is typically 25 to 35% too narrow, by our tests.", "With spin–orbit coupling a gap in r²SCAN is usually too narrow, so it needn't be nearer the real one than the gap without."], "caution": "The crystal's structure or ground state is in some doubt; see the notes after the results.", "values": {"sites": {"Sb1": {"isomer_shift_mm_per_s": -12.58, "quadrupole_coupling_mm_per_s": 0.14, "Vzz_1e21_V_per_m2": -0.32, "asymmetry": 0, "Vzz_axis": "along c"}, "Sb2": {"isomer_shift_mm_per_s": -12.22, "quadrupole_coupling_mm_per_s": 1.71, "Vzz_1e21_V_per_m2": -3.89, "asymmetry": 0, "Vzz_axis": "along c"}}, "mean_isomer_shift_mm_per_s": -12.4}, "structure": {"cell": {"a": 6.488, "c": 32.272}, "sites": [["Cs", "6c", 0, 0, 0.1257], ["Cs", "6c", 0, 0, 0.2815], ["Na", "6c", 0, 0, 0.4045], ["Sb", "3a", 0, 0, 0], ["Sb", "3b", 0, 0, 0.5], ["F", "18h", 0.1523, 0.8477, 0.4573], ["F", "18h", 0.1589, 0.8411, 0.0398]], "relaxed_in": "r²SCAN", "starting_structure": "a calculated one from the Open Quantum Materials Database"}, "ground_state": {"method": "r²SCAN", "program": "dft", "energy_above_hull_meV_per_atom": 86, "magnetic_order": "none"}, "notes_on_the_results": {"notes": ["By Löwdin's projections, Sb1's valence shell holds 1.86 s and 1.33 p electrons, of which the p orbital along the axis of Vzz holds 0.45 electrons, and the two across it 0.44 each on average; Sb2's valence shell holds 1.84 s and 1.40 p electrons, of which the p orbital along the axis of Vzz holds 0.49 electrons, and the two across it 0.46 each on average. These counts move charge from anions to cations, so they compare only between sites with like neighbours, and to about 0.03 electron. In our tests an imbalance of under 0.2 electron followed the gradient poorly. In a few test crystals an s electron was worth about −19 mm/s of shift, and a p electron +1.", "The remaining notes are on the crystal's structure and ground state.", "Another structure of this formula, one from the Materials Project in space group Fm-3m, lies 22 meV per atom below the crystal."]}, "run_times": {"this_property": ["r²SCAN single point with electric field gradients (20 atoms, 108 k-points): 9 s on 4 vCPUs (AMD EPYC).", "r²SCAN single point (20 atoms, 108 k-points): 12 s on 4 vCPUs (AMD EPYC).", "Together these used 84 vCPU-seconds."]}}